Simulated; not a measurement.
{"formula": "PtAg6Au5", "space_group": "Immm", "property": "plasma frequency and Fermi velocity", "method": {"name": "r²SCAN", "program": "The DFT code and BoltzTraP2 26.3.1", "known_error": "In our tests on 28 metals, its plasma frequencies missed the measured ones by 13% in the median and were mostly too high, most of all in the magnets Fe and FeSn, at 1.7 and 2.6 times the measured."}, "notes": ["BoltzTraP2 interpolated the bands from 3449 irreducible k-points. The sums over the Fermi surface are at 300 K, without spin–orbit coupling. The plasma frequency is Drude's, unscreened. All electrons are taken to have one mean free path λ, which isn't calculated. Correlations that make electrons heavier are left out."], "structure": {"cell": {"a": 4.06, "b": 8.333, "c": 12.135}, "sites": [["Pt", "2a", 0, 0, 0], ["Ag", "4h", 0, 0.2523, 0.5], ["Ag", "8l", 0, 0.2486, 0.1657], ["Au", "2d", 0.5, 0, 0.5], ["Au", "4i", 0, 0, 0.3329], ["Au", "4j", 0.5, 0, 0.1645]], "relaxed_in": "r²SCAN", "starting_structure": "a calculated one from the Alexandria database"}, "values": {"plasma_frequency_eV": 6.94, "rms_fermi_velocity_1e5_m_per_s": 11.6, "resistivity_times_mean_free_path_1e-16_ohm_m2": 12.4, "lowest_plasma_frequency_eV": 6.69, "highest_plasma_frequency_eV": 7.38, "resistivity_times_mean_free_path_along_best_axis_1e-16_ohm_m2": 11.3, "resistivity_times_mean_free_path_along_worst_axis_1e-16_ohm_m2": 13.2}, "ground_state": {"method": "r²SCAN", "program": "dft", "energy_above_hull_meV_per_atom": 5, "magnetic_order": "none"}, "notes_on_the_results": {"notes": ["The plasma frequency is 7.38 eV along c, 6.74 along b and 6.69 along a, with a root mean square of 6.94. On their own k-mesh, these sums have 0.23 states per eV and atom at the Fermi level.", "The resistivity times λ is 11.3 × 10⁻¹⁶ Ω m² along c, 12.9 along b and 13.2 along a, with a harmonic mean of 12.4."]}, "run_times": {"this_property": ["r²SCAN single point with band energies, 14 runs (12 atoms, 288 k-points): from 11 s (bands at 76 k-points) to 50 s (bands at 689 k-points) on 16 vCPUs (AMD EPYC), summing to 8.4 min.", "BoltzTraP2, band interpolation and Boltzmann transport, 4 runs (12 atoms, 7 bands): from 11 s (457 irreducible k-points) to 18 s (1,272 irreducible k-points) on 4 vCPUs (AMD EPYC), summing to 56 s.", "BoltzTraP2, band interpolation and Boltzmann transport (12 atoms, 7 bands, 3,449 irreducible k-points): 37 s on 32 vCPUs (AMD EPYC).", "Together these used 2.6 vCPU-hours."]}}